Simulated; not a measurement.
{"material": "amorphous Y₁O₁.₀₉N₀.₂₇ on monolayer WSe₂", "family": "amorphous insulators on monolayer channels", "design": {"channel": "WSe2", "host": "Y", "guest": null, "share": 0.4, "nitrogen": 0.2}, "what": "one periodic stack of amorphous Y₁O₁.₀₉N₀.₂₇ and monolayer WSe₂, with two interfaces", "formula": "W12Y50H8N14O58Se24", "method": "A stack is periodic, with one perfect trigonal prismatic sheet of 12 formula units between the two faces of a film of the insulator. The film was melted and quenched alone by the learned potential PET-MAD, with every mass set to 25 u, and four hydrogens on each face, which extra anions balance (two H₂O in an oxide). Restraints kept it within 21 Å, the anions apart, and each hydrogen on an anion near its face. That potential, with D3's dispersion, laid the sheet on the film and set the stack's height. Then r²SCAN+rVV10 relaxed its atoms for up to about eight steps at Γ, and r²SCAN at one other k-point lined up the sheet and the film's middle by the potentials at their atoms. The insulator's edges are medians over 6 cells of the glass alone, which PET-MAD quenched and r²SCAN relaxed. They are from PBE0 with 1/ε∞ of exact exchange, in one snapshot of PET-MAD's zero-point and 300 K vibrations. The sheet is cut from the 2H crystal, as r²SCAN+rVV10 relaxes that. Its edges are the free sheet's in HSE06, each moved as spin–orbit coupling moves r²SCAN's. The code is our DFT code, but for the crystal, the spin–orbit shifts and the glass's ε∞, which are VASP's.", "check_against_measurements": {"summary": "This method failed its check, against 20 barriers for holes by photoemission on MoS₂ and WS₂ of one or more layers. A change of insulator was 1.31 eV off (root mean square), where 0.5 was allowed and predicting no change gives 1.28. The values were 1.0 eV off, and the worst, one each of TiO₂ and ZnO, 2.5 eV. Three changes of channel on silica were 0.95 eV off, against 0.57. Six conduction edges by internal photoemission were from 0.4 eV too low to 1.4 eV too high. These figures are from before hydrogen was tethered to the anions in the melt. The channel's gap, which the barrier for electrons subtracts, is unchecked, as are the density, the permittivity and the bonds.", "properties": {}}, "caveats": ["The barriers rest on the dipoles of the film's faces, which the potential and the assumed amount of hydrogen set, and the standard errors leave that out. The potential feels no long-range field, and nothing keeps a film unpolarised. So a stack's barriers are for the film's middle, between faces whose own can differ by 2 eV. An insulator that is grown on a sheet may meet it quite differently, and its screening of the sheet's gap isn't included.", "A stack has a gap if r²SCAN gives it over 0.3 eV at its one k-point. The others are averaged in, and the mean is unsound if they are the majority.", "By our own rule, a cell is partly crystallised if its cations' strongest Bragg peak is over half a perfect crystal's. Glassy ones have 0.15 to 0.4 of it, and some lie between.", "The hybrid's gaps of these glasses can miss those of real films by about 2 eV either way. Silica's is 9.9 eV against a measured 8.9 (Afanas'ev and Stesmans, 2000).", "The quick quench leaves defects in some films, such as molecules of water, or silicon with under four anions."], "this_stack": {"electron_barrier_ev": 2.378, "hole_barrier_ev": -0.341, "r2scan_gap_at_one_k_point_ev": 0.184}, "mean_of_all_stacks": {"electron_barrier_ev": 2.386, "hole_barrier_ev": -0.349, "percent_with_a_gap": 56.25}, "partly_crystallised": false, "strongest_bragg_peak_of_the_cations": 0.396, "closest_pair_across_without_hydrogen": {"atoms": "Se–O", "angstrom": 2.88}, "hydrogens_on_no_anion": 0, "oxygens_with_two_or_more_hydrogens": 0, "quench_ps": 14.1, "structure_from_learned_potential": {"lattice_angstrom": [[11.424, 0.0, 0.0], [-5.712, 9.894, 0.0], [0.0, 0.0, 25.255]], "sites_fractional": [["W", 0.187, 0.6948, 0.0639], ["Se", 0.8557, 0.3618, 0.9975], ["Se", 0.8551, 0.3624, 0.1285], ["W", 0.3528, 0.0268, 0.0643], ["Se", 0.0212, 0.696, 0.9983], ["Se", 0.0199, 0.6927, 0.1303], ["W", 0.1848, 0.1941, 0.0656], ["Se", 0.8541, 0.8596, 0.9997], ["Se", 0.8517, 0.8596, 0.1307], ["W", 0.3552, 0.5298, 0.064], ["Se", 0.0198, 0.1928, 0.9992], ["Se", 0.019, 0.1948, 0.1313], ["W", 0.5212, 0.8623, 0.0636], ["Se", 0.188, 0.5275, 0.9983], ["Se", 0.1867, 0.5285, 0.1293], ["W", 0.5229, 0.3616, 0.0635], ["Se", 0.1845, 0.0286, 0.0006], ["Se", 0.1862, 0.0267, 0.1309], ["W", 0.6866, 0.693, 0.0639], ["Se", 0.3533, 0.36, 0.9999], ["Se", 0.3563, 0.3615, 0.1295], ["W", 0.8546, 0.028, 0.0647], ["Se", 0.5209, 0.695, 0.9976], ["Se", 0.5232, 0.698, 0.1291], ["W", 0.6892, 0.195, 0.0629], ["Se", 0.3536, 0.8615, 0.998], ["Se", 0.3538, 0.8604, 0.13], ["W", 0.8539, 0.5282, 0.0635], ["Se", 0.5195, 0.1926, 0.9977], ["Se", 0.5222, 0.1942, 0.1285], ["W", 0.0195, 0.8598, 0.0654], ["Se", 0.6873, 0.5275, 0.9971], ["Se", 0.6871, 0.5272, 0.13], ["W", 0.021, 0.3606, 0.0639], ["Se", 0.6891, 0.0275, 0.9978], ["Se", 0.688, 0.029, 0.1292], ["Y", 0.3546, 0.2099, 0.7509], ["O", 0.1927, 0.7538, 0.4169], ["Y", 0.3174, 0.4336, 0.399], ["O", 0.9572, 0.3757, 0.5366], ["Y", 0.3398, 0.0814, 0.6255], ["Y", 0.3547, 0.3796, 0.8755], ["O", 0.087, 0.4951, 0.7713], ["O", 0.1093, 0.1004, 0.6481], ["Y", 0.4305, 0.6672, 0.5005], ["O", 0.2266, 0.3169, 0.7234], ["Y", 0.1456, 0.5424, 0.565], ["N", 0.6316, 0.8824, 0.6231], ["Y", 0.4727, 0.2392, 0.367], ["O", 0.6334, 0.4301, 0.324], ["O", 0.3704, 0.1542, 0.2461], ["Y", 0.082, 0.6949, 0.8162], ["O", 0.2161, 0.492, 0.4815], ["N", 0.4285, 0.9607, 0.6533], ["O", 0.3382, 0.7611, 0.5469], ["O", 0.8929, 0.8324, 0.5974], ["O", 0.6726, 0.8068, 0.7987], ["O", 0.8859, 0.0148, 0.8905], ["O", 0.5536, 0.9559, 0.2347], ["Y", 0.015, 0.2337, 0.3542], ["Y", 0.8854, 0.8869, 0.3277], ["O", 0.7473, 0.7369, 0.3936], ["Y", 0.7172, 0.1558, 0.4], ["O", 0.1309, 0.3259, 0.2705], ["O", 0.7299, 0.5227, 0.5941], ["N", 0.4332, 0.7501, 0.7303], ["Y", 0.3615, 0.9191, 0.7352], ["O", 0.9993, 0.5726, 0.6124], ["Y", 0.2776, 0.5257, 0.7412], ["O", 0.2327, 0.0083, 0.7144], ["O", 0.7746, 0.0671, 0.7261], ["Y", 0.0326, 0.8641, 0.6746], ["O", 0.952, 0.0236, 0.399], ["Y", 0.6479, 0.093, 0.6577], ["O", 0.2167, 0.959, 0.8939], ["Y", 0.6685, 0.8385, 0.7094], ["Y", 0.8416, 0.8561, 0.4668], ["O", 0.6425, 0.2977, 0.4282], ["Y", 0.5475, 0.5317, 0.2707], ["Y", 0.2224, 0.8692, 0.5035], ["Y", 0.8073, 0.7028, 0.7742], ["O", 0.5125, 0.0823, 0.3388], ["Y", 0.4033, 0.9729, 0.2676], ["O", 0.3094, 0.7861, 0.3143], ["O", 0.94, 0.0711, 0.284], ["O", 0.425, 0.5573, 0.3282], ["O", 0.6718, 0.4663, 0.7653], ["O", 0.8037, 0.6502, 0.4897], ["Y", 0.4665, 0.7611, 0.8216], ["Y", 0.1639, 0.0603, 0.4134], ["O", 0.911, 0.5567, 0.38], ["Y", 0.6852, 0.9914, 0.5407], ["N", 0.2707, 0.2379, 0.3505], ["O", 0.8984, 0.9014, 0.7239], ["O", 0.2064, 0.522, 0.6548], ["Y", 0.4076, 0.8972, 0.3975], ["N", 0.3507, 0.0418, 0.4359], ["O", 0.1505, 0.4604, 0.3664], ["Y", 0.2769, 0.3572, 0.6357], ["Y", 0.0953, 0.0609, 0.8609], ["O", 0.8265, 0.2514, 0.8282], ["N", 0.3256, 0.1981, 0.8386], ["O", 0.1586, 0.2744, 0.5642], ["Y", 0.0405, 0.3516, 0.8409], ["O", 0.7322, 0.2643, 0.2404], ["Y", 0.6597, 0.6898, 0.5916], ["O", 0.588, 0.0148, 0.4636], ["O", 0.437, 0.7181, 0.4174], ["Y", 0.8353, 0.4291, 0.3031], ["Y", 0.0694, 0.037, 0.5647], ["O", 0.1507, 0.8919, 0.5915], ["O", 0.8419, 0.2517, 0.3267], ["O", 0.3021, 0.8304, 0.8179], ["Y", 0.8004, 0.3717, 0.5873], ["O", 0.6656, 0.6541, 0.6826], ["Y", 0.0254, 0.2541, 0.4955], ["O", 0.1519, 0.2806, 0.8906], ["O", 0.0437, 0.5356, 0.8775], ["N", 0.0978, 0.9296, 0.3215], ["Y", 0.9362, 0.6882, 0.5576], ["N", 0.4273, 0.5359, 0.5754], ["Y", 0.7108, 0.2957, 0.7703], ["N", 0.7773, 0.3418, 0.6805], ["Y", 0.716, 0.5324, 0.4202], ["N", 0.6472, 0.1582, 0.5718], ["O", 0.4316, 0.2956, 0.6662], ["O", 0.6798, 0.9722, 0.3496], ["Y", 0.6438, 0.4553, 0.6765], ["O", 0.3793, 0.5485, 0.2293], ["N", 0.3462, 0.1565, 0.5435], ["O", 0.074, 0.6497, 0.5091], ["Y", 0.7713, 0.0351, 0.8235], ["O", 0.3469, 0.5327, 0.826], ["Y", 0.996, 0.5205, 0.6943], ["Y", 0.1748, 0.1328, 0.2774], ["O", 0.0057, 0.1446, 0.8016], ["Y", 0.5201, 0.1607, 0.4971], ["O", 0.5669, 0.9636, 0.8579], ["O", 0.6933, 0.7308, 0.2848], ["O", 0.4901, 0.4444, 0.4432], ["O", 0.6501, 0.7901, 0.5129], ["O", 0.0561, 0.9146, 0.4882], ["Y", 0.4085, 0.7653, 0.6322], ["Y", 0.2337, 0.5575, 0.2889], ["N", 0.9564, 0.7883, 0.841], ["Y", 0.7425, 0.0766, 0.2702], ["N", 0.5006, 0.1232, 0.77], ["Y", 0.0982, 0.7373, 0.3389], ["O", 0.0416, 0.5713, 0.2798], ["N", 0.9895, 0.6909, 0.7332], ["Y", 0.3548, 0.3447, 0.5166], ["O", 0.1923, 0.2469, 0.4537], ["Y", 0.5836, 0.7557, 0.3573], ["Y", 0.4199, 0.0405, 0.8543], ["Y", 0.9947, 0.1214, 0.7174], ["O", 0.8946, 0.0449, 0.5208], ["Y", 0.0612, 0.5306, 0.4365], ["O", 0.9263, 0.2804, 0.4267], ["H", 0.4121, 0.1927, 0.2124], ["H", 0.6815, 0.2557, 0.2089], ["H", 0.3542, 0.5324, 0.1927], ["H", 0.0655, 0.2971, 0.2423], ["H", 0.0081, 0.5354, 0.912], ["H", 0.1627, 0.8713, 0.909], ["H", 0.8387, 0.9588, 0.9203], ["H", 0.9144, 0.7741, 0.878]]}, "structure_after_r2scan": {"lattice_angstrom": [[11.424, 0.0, 0.0], [-5.712, 9.894, 0.0], [0.0, 0.0, 25.255]], "sites_fractional": [["W", 0.1927, 0.7237, 0.0623], ["Se", 0.8609, 0.3912, 0.9962], ["Se", 0.8611, 0.3916, 0.128], ["W", 0.3576, 0.0569, 0.0622], ["Se", 0.0268, 0.7242, 0.9961], ["Se", 0.0269, 0.723, 0.1293], ["W", 0.1892, 0.2218, 0.063], ["Se", 0.858, 0.8874, 0.9991], ["Se", 0.8591, 0.8893, 0.1296], ["W", 0.3615, 0.5599, 0.0631], ["Se", 0.0237, 0.2221, 0.9966], ["Se", 0.025, 0.2241, 0.1298], ["W", 0.5277, 0.8918, 0.0627], ["Se", 0.1946, 0.5573, 0.9964], ["Se", 0.1926, 0.5577, 0.1288], ["W", 0.5291, 0.3902, 0.0621], ["Se", 0.1904, 0.0582, 0.9969], ["Se", 0.1912, 0.0564, 0.1293], ["W", 0.6903, 0.7212, 0.0638], ["Se", 0.3596, 0.39, 0.9977], ["Se", 0.3605, 0.3877, 0.1272], ["W", 0.8594, 0.0576, 0.0632], ["Se", 0.5271, 0.7247, 0.9964], ["Se", 0.5271, 0.7273, 0.1297], ["W", 0.6948, 0.2231, 0.0619], ["Se", 0.36, 0.891, 0.9963], ["Se", 0.3594, 0.891, 0.1286], ["W", 0.8601, 0.558, 0.0625], ["Se", 0.5264, 0.2221, 0.9957], ["Se", 0.5276, 0.2229, 0.1274], ["W", 0.027, 0.8895, 0.0633], ["Se", 0.6935, 0.5581, 0.9963], ["Se", 0.6924, 0.5552, 0.1297], ["W", 0.0272, 0.3905, 0.0625], ["Se", 0.6947, 0.0565, 0.9957], ["Se", 0.6937, 0.0577, 0.1289], ["Y", 0.3537, 0.2046, 0.7508], ["O", 0.1926, 0.7467, 0.4175], ["Y", 0.3174, 0.4287, 0.401], ["O", 0.9598, 0.3758, 0.5349], ["Y", 0.3346, 0.0734, 0.6266], ["Y", 0.3575, 0.3801, 0.875], ["O", 0.0869, 0.4897, 0.771], ["O", 0.1063, 0.0898, 0.6488], ["Y", 0.4297, 0.659, 0.5024], ["O", 0.2237, 0.3091, 0.7237], ["Y", 0.1469, 0.5388, 0.5656], ["N", 0.6299, 0.8738, 0.6244], ["Y", 0.4712, 0.2319, 0.3712], ["O", 0.6347, 0.4222, 0.324], ["O", 0.3585, 0.1314, 0.2428], ["Y", 0.0779, 0.6779, 0.8151], ["O", 0.2172, 0.4842, 0.4825], ["N", 0.4288, 0.9575, 0.6542], ["O", 0.3403, 0.7559, 0.5478], ["O", 0.8905, 0.8235, 0.5978], ["O", 0.6712, 0.8011, 0.8006], ["O", 0.8821, 0.0043, 0.8908], ["O", 0.557, 0.9613, 0.2308], ["Y", 0.0169, 0.2268, 0.3564], ["Y", 0.8835, 0.8799, 0.3282], ["O", 0.7459, 0.7283, 0.3942], ["Y", 0.7178, 0.1474, 0.4011], ["O", 0.1356, 0.3198, 0.2702], ["O", 0.7294, 0.5141, 0.5943], ["N", 0.4327, 0.7452, 0.7312], ["Y", 0.3586, 0.913, 0.7357], ["O", 0.999, 0.5655, 0.6132], ["Y", 0.2772, 0.5194, 0.7402], ["O", 0.2293, 0.0013, 0.7158], ["O", 0.7737, 0.06, 0.7275], ["Y", 0.0299, 0.8552, 0.6752], ["O", 0.9488, 0.0147, 0.3993], ["Y", 0.6482, 0.0853, 0.6571], ["O", 0.2028, 0.9505, 0.8954], ["Y", 0.6682, 0.8306, 0.7104], ["Y", 0.8409, 0.8472, 0.4674], ["O", 0.6464, 0.2894, 0.4293], ["Y", 0.5463, 0.5236, 0.2735], ["Y", 0.2233, 0.8658, 0.5051], ["Y", 0.8048, 0.6904, 0.7746], ["O", 0.5162, 0.0779, 0.3394], ["Y", 0.4053, 0.967, 0.2696], ["O", 0.3114, 0.779, 0.3152], ["O", 0.9401, 0.0659, 0.2846], ["O", 0.4244, 0.5487, 0.3296], ["O", 0.6677, 0.4553, 0.7652], ["O", 0.806, 0.642, 0.4891], ["Y", 0.4637, 0.756, 0.8215], ["Y", 0.1617, 0.0512, 0.4137], ["O", 0.9121, 0.5483, 0.3801], ["Y", 0.682, 0.9801, 0.5406], ["N", 0.2696, 0.2302, 0.3512], ["O", 0.8981, 0.8939, 0.7258], ["O", 0.2068, 0.516, 0.655], ["Y", 0.4068, 0.8898, 0.3989], ["N", 0.3527, 0.0393, 0.4352], ["O", 0.1503, 0.4542, 0.3675], ["Y", 0.2769, 0.3512, 0.6354], ["Y", 0.0996, 0.0691, 0.8623], ["O", 0.8267, 0.2472, 0.8285], ["N", 0.3254, 0.1974, 0.8397], ["O", 0.1566, 0.2641, 0.5646], ["Y", 0.0416, 0.3463, 0.8391], ["O", 0.7445, 0.263, 0.2381], ["Y", 0.658, 0.6805, 0.5927], ["O", 0.5846, 0.0041, 0.4639], ["O", 0.4348, 0.7055, 0.4187], ["Y", 0.8366, 0.4213, 0.3043], ["Y", 0.0646, 0.0271, 0.5655], ["O", 0.1482, 0.8833, 0.5922], ["O", 0.8423, 0.2436, 0.3279], ["O", 0.2971, 0.8235, 0.8187], ["Y", 0.8015, 0.3646, 0.5868], ["O", 0.6674, 0.6467, 0.684], ["Y", 0.0237, 0.2468, 0.4969], ["O", 0.1533, 0.2771, 0.8925], ["O", 0.0442, 0.5246, 0.8793], ["N", 0.0958, 0.9208, 0.3225], ["Y", 0.936, 0.6805, 0.5583], ["N", 0.4262, 0.5239, 0.5755], ["Y", 0.7059, 0.2844, 0.7705], ["N", 0.7745, 0.3326, 0.6806], ["Y", 0.717, 0.524, 0.42], ["N", 0.6525, 0.1515, 0.571], ["O", 0.4294, 0.2876, 0.6671], ["O", 0.6778, 0.9627, 0.3493], ["Y", 0.6424, 0.4461, 0.6762], ["O", 0.3873, 0.5542, 0.2297], ["N", 0.3465, 0.1475, 0.5441], ["O", 0.0774, 0.6469, 0.5102], ["Y", 0.7684, 0.0294, 0.8231], ["O", 0.3417, 0.5266, 0.826], ["Y", 0.9933, 0.5107, 0.6942], ["Y", 0.1737, 0.124, 0.2791], ["O", 0.0052, 0.1423, 0.8025], ["Y", 0.5228, 0.1544, 0.4982], ["O", 0.5637, 0.9586, 0.8586], ["O", 0.6915, 0.7231, 0.2858], ["O", 0.4884, 0.4249, 0.4418], ["O", 0.6496, 0.7793, 0.5139], ["O", 0.0564, 0.9088, 0.4886], ["Y", 0.4074, 0.7615, 0.6338], ["Y", 0.2343, 0.5502, 0.2906], ["N", 0.9452, 0.7539, 0.846], ["Y", 0.7431, 0.071, 0.2721], ["N", 0.4943, 0.1153, 0.7723], ["Y", 0.0984, 0.7291, 0.3399], ["O", 0.0432, 0.5636, 0.2804], ["N", 0.9851, 0.6801, 0.7337], ["Y", 0.3515, 0.3328, 0.5164], ["O", 0.1879, 0.239, 0.4531], ["Y", 0.5821, 0.7471, 0.359], ["Y", 0.4108, 0.0297, 0.8544], ["Y", 0.9948, 0.1136, 0.7181], ["O", 0.8923, 0.036, 0.521], ["Y", 0.0607, 0.5234, 0.4384], ["O", 0.9266, 0.2726, 0.4273], ["H", 0.4144, 0.1847, 0.2137], ["H", 0.6798, 0.2438, 0.2104], ["H", 0.3537, 0.5303, 0.1942], ["H", 0.0613, 0.2846, 0.2456], ["H", 0.9809, 0.5162, 0.9062], ["H", 0.1269, 0.8587, 0.8932], ["H", 0.8261, 0.9185, 0.9075], ["H", 0.8964, 0.7488, 0.8807]]}, "definitions": "The barrier for holes is the channel's valence edge less the insulator's, and that for electrons is the insulator's conduction edge less the channel's. By our own rule, the glass's valence edge passes over one filled level for every 20 anions, which in oxides usually puts it 0.2 to 0.7 eV under the highest, and with nitrogen can put it further. Its conduction edge passes over up to as many empty levels that are spread over fewer than ten atoms.", "run_times": ["r²SCAN and HSE06 on the channel in our DFT code, 2 runs (3 to 12 atoms): 24 to 45 s each on 16 vCPUs (AMD EPYC, Intel Xeon).", "melt, quench and vibrations of the glass with PET-MAD, 6 runs (97 atoms): 2,168 to 2,797 s each on 4 vCPUs (AMD EPYC).", "r²SCAN relaxation of the glass in our DFT code, 6 runs (97 atoms): 116 to 589 s each on 16 vCPUs (AMD EPYC, Intel Xeon).", "levels of the glass in our DFT code, once with HSE06 and twice with dielectric-dependent PBE0, 6 runs (97 atoms): 223 to 347 s each on 16 vCPUs (AMD EPYC).", "melt and quench of the film with PET-MAD, 16 runs (130 atoms): 1,766 to 2,475 s each on 4 vCPUs (AMD EPYC).", "relaxation of the sheet on the film with PET-MAD and D3, 16 runs (166 atoms): 445 to 884 s each on 4 vCPUs (AMD EPYC).", "r²SCAN+rVV10 relaxation of the stack in our DFT code, 16 runs (166 atoms): 114 to 439 s each on 16 vCPUs (AMD EPYC, Intel Xeon)."]}